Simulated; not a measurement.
{"formula": "Ti2CoIrSb2", "space_group": "Pm", "property": "relaxed structure and formation energy", "method": {"name": "r²SCAN", "program": "dft", "known_error": "On compounds other than oxides and halides in our tests, it missed measured formation enthalpies by 0.06 eV per atom and volumes by 1.6% on average. Its competing phases and elements may have used any of our builds. Put on one zero, their energies agreed within 0.13 meV per atom in nine of ten, but about one magnetic run in fifty ended in another state."}, "notes": ["A learned potential took the relaxation's first steps, and DFT finished it. No distortion of lower symmetry was looked for, except any that an order of spins or orbitals brings, so the crystal may be unstable against one.", "The values with spin–orbit coupling rest on a further run, with no atom moved. All the others leave it out.", "The hull is built from a list of measured and predicted phases of these elements, in the same method. Most of those were relaxed by a learned potential and then loosely by DFT, which in a few left the potential's cell as it was.", "In our tests the cohesive energies of 22 transition metals missed by 0.4 eV per atom on average, and a compound carries its elements' errors in proportion.", "A label such as Ti1 counts that element's sites, in the structure's order.", "Our list of phases has no other structure of this formula, so none was compared.", "r²SCAN puts the magnetic metals Cr, Fe and Co too low in energy beside many of their compounds, so one that has been made can seem unstable, most of all where that element is among its competing phases. In our tests, the formation energies of CoSb, Co₂P, Zr₂Co, HfCo₂, FeGe, FeSi and Cr₃Si lay about 0.1 to 0.2 eV per atom above measured ones, but those of Pt's alloys with Cr or Fe (CrPt₃, FePt, FePt₃ and Fe₃Pt) lay about as far below.", "With spin–orbit coupling a gap in r²SCAN is usually too narrow, so it needn't be nearer the real one than the gap without."], "caution": "Some of these results are doubtful; see the notes after them.", "structure": {"cell": {"a": 7.362, "b": 4.239, "c": 14.079, "beta": 99.83}, "sites": [["Ti", "1a", 0, 0, 0], ["Ti", "1a", 0.2434, 0, 0.7494], ["Ti", "1a", 0.4914, 0, 0.4901], ["Ti", "1a", 0.752, 0, 0.2499], ["Ti", "1b", 0.2427, 0.5, 0.2498], ["Ti", "1b", 0.4898, 0.5, 0.9979], ["Ti", "1b", 0.7448, 0.5, 0.7473], ["Ti", "1b", 0.9942, 0.5, 0.4899], ["Co", "1a", 0.0596, 0, 0.1874], ["Co", "1a", 0.3051, 0, 0.9364], ["Co", "1a", 0.8085, 0, 0.4307], ["Co", "1b", 0.3053, 0.5, 0.43], ["Ir", "1a", 0.5551, 0, 0.6821], ["Ir", "1b", 0.0566, 0.5, 0.6831], ["Ir", "1b", 0.5583, 0.5, 0.1859], ["Ir", "1b", 0.8083, 0.5, 0.9368], ["Sb", "1a", 0.1207, 0, 0.3709], ["Sb", "1a", 0.359, 0, 0.1204], ["Sb", "1a", 0.6081, 0, 0.8741], ["Sb", "1a", 0.8662, 0, 0.6122], ["Sb", "1b", 0.1301, 0.5, 0.8758], ["Sb", "1b", 0.3655, 0.5, 0.612], ["Sb", "1b", 0.6223, 0.5, 0.3766], ["Sb", "1b", 0.8832, 0.5, 0.128]], "relaxed_in": "r²SCAN", "before_relaxation": {"source": "a calculated one from the Open Quantum Materials Database", "space_group": "Pm", "cell": {"a": 7.397, "b": 4.259, "c": 14.149, "beta": 99.83}, "sites": [["Ti", "1a", 0, 0, 0], ["Ti", "1a", 0.244, 0, 0.7497], ["Ti", "1a", 0.4912, 0, 0.4904], ["Ti", "1a", 0.7512, 0, 0.25], ["Ti", "1b", 0.2421, 0.5, 0.2498], ["Ti", "1b", 0.4903, 0.5, 0.998], ["Ti", "1b", 0.7453, 0.5, 0.7475], ["Ti", "1b", 0.9938, 0.5, 0.4902], ["Co", "1a", 0.0591, 0, 0.1874], ["Co", "1a", 0.3055, 0, 0.9363], ["Co", "1a", 0.8079, 0, 0.4309], ["Co", "1b", 0.3046, 0.5, 0.4302], ["Ir", "1a", 0.5557, 0, 0.6825], ["Ir", "1b", 0.057, 0.5, 0.6835], ["Ir", "1b", 0.5578, 0.5, 0.186], ["Ir", "1b", 0.8088, 0.5, 0.9368], ["Sb", "1a", 0.1202, 0, 0.3711], ["Sb", "1a", 0.3585, 0, 0.1203], ["Sb", "1a", 0.6087, 0, 0.8743], ["Sb", "1a", 0.8665, 0, 0.6124], ["Sb", "1b", 0.1306, 0.5, 0.876], ["Sb", "1b", 0.3657, 0.5, 0.6123], ["Sb", "1b", 0.6216, 0.5, 0.3768], ["Sb", "1b", 0.8828, 0.5, 0.1281]]}}, "values": {"formation_energy_eV_per_atom": -0.778, "energy_above_hull_meV_per_atom": 19, "cohesive_energy_eV_per_atom": 5.16, "band_gap_eV": 0.99, "gap_is_direct": false, "least_direct_gap_eV": 1.11, "density_g_per_cm3": 9.06, "volume_Å3_per_atom": 18.04, "magnetic_order": "none", "formation_energy_with_spin_orbit_eV_per_atom": -0.771, "band_gap_with_spin_orbit_eV": 0.89, "least_direct_gap_with_spin_orbit_eV": 1.0, "dimensions_of_bonding": 3, "is_polar": true, "nearest_neighbours_Å": {"Ti–Co": 2.5, "Co–Sb": 2.52, "Ti–Ir": 2.61}, "neighbours": {"Ti1, Ti4 and Ti6": "2 Co at 2.51 to 2.60 Å, 2 Ir at 2.61 to 2.63 Å and 6 Sb at 2.89 to 3.15 Å", "Ti2": "1 Co at 2.59 Å, 3 Ir (2 at 2.61 and 1 at 2.63 Å) and 6 Sb (1 at 2.95, 2 at 2.98 and 3 at 3.10 Å)", "Ti3 and Ti8": "3 Co at 2.57 to 2.61 Å, 1 Ir at 2.66 to 2.68 Å and 6 Sb at 2.92 to 2.99 Å", "Ti5": "3 Co (1 at 2.50 and 2 at 2.58 Å), 1 Ir at 2.63 Å and 6 Sb at 2.90 to 3.05 Å", "Ti7": "4 Ir (1 at 2.61, 2 at 2.62 and 1 at 2.63 Å) and 6 Sb at 3.05 to 3.10 Å", "Co1, Co2, Co3 and Co4": "4 Sb at 2.52 to 2.58 Å and 4 Ti at 2.50 to 2.61 Å", "Ir1, Ir2, Ir3 and Ir4": "4 Ti at 2.61 to 2.68 Å and 4 Sb at 2.64 to 2.67 Å", "Sb1": "4 Co (1 at 2.55 and 3 at 2.58 Å) and 6 Ti at 2.95 Å", "Sb2, Sb5 and Sb8": "2 Co at 2.54 to 2.55 Å, 2 Ir at 2.65 to 2.67 Å and 6 Ti at 2.89 to 3.15 Å", "Sb3, Sb4 and Sb6": "1 Co at 2.52 to 2.53 Å, 3 Ir at 2.64 to 2.66 Å and 6 Ti at 2.95 to 3.12 Å", "Sb7": "3 Co at 2.57 Å, 1 Ir at 2.65 Å and 6 Ti (3 at 2.92, 2 at 3.03 and 1 at 3.05 Å)"}, "lowest_mixture_of_other_formulas": [{"formula": "TiCoSb", "space_group": "F-43m", "share_of_atoms": 0.5, "formation_energy_eV_per_atom": -0.658, "structure_is_from": "the Materials Project"}, {"formula": "TiIrSb", "space_group": "F-43m", "share_of_atoms": 0.5, "formation_energy_eV_per_atom": -0.937, "structure_is_by_analogy": true}], "energy_above_that_mixture_meV_per_atom": 19}, "notes_on_the_results": {"notes": ["The formation energy is relative to ω-Ti (lower in r²SCAN than its usual form), ferromagnetic fcc Co (lower in r²SCAN than its usual form), fcc Ir and rhombohedral Sb.", "No moments survive from a start with parallel spins.", "The band gap is indirect, from Γ to the zone-boundary point k = (0.5, 0.5, 0). The least direct gap lies at Γ. Here k is in the reciprocal axes of the conventional cell.", "Its band edges weren't searched for again with spin–orbit coupling, so its gap with that may be too wide.", "Without spin–orbit coupling, a narrow gap in r²SCAN of a compound of Sb, Te, Hg or Tl can be too wide as well as too narrow."]}, "run_times": {"relaxation_and_ground_state": ["The learned potential PET-OMat, first guess at the structure, which DFT may not use (24 atoms): 9 s on 4 vCPUs (Intel Xeon).", "r²SCAN single point, 2 runs (24 atoms): 27 s (24 k-points, spin-polarised) and 30 s (100 k-points) on 16 vCPUs.", "r²SCAN single point (24 atoms, 18 k-points): 24 s on 4 vCPUs (AMD EPYC).", "r²SCAN relaxation (24 atoms, 24 k-points, 5 steps): 21 s on 16 vCPUs (AMD EPYC).", "r²SCAN single point with band energies, 2 runs (24 atoms, 24 k-points): 25 s (bands at 34 k-points) and 43 s (bands at 73 k-points) on 16 vCPUs (AMD EPYC).", "r²SCAN+SOC single point with band energies (24 atoms, 18 k-points, bands at 12 k-points): 57 s on 16 vCPUs (AMD EPYC).", "Together these used 56 vCPU-minutes."]}}